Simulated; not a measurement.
{"formula": "Li4Ca3Mn2N6", "space_group": "C2/m", "property": "altermagnetism and spin splitting", "method": {"name": "r²SCAN", "program": "dft", "known_error": "Its classing of a given order agreed with a second analysis for all 137 antiferromagnets in our tests, so it is as sure as the calculated order and structure."}, "notes": ["These values belong to the calculated collinear order, which may well not be the real one, and another order would have others.", "The remaining notes are on the crystal's structure and ground state.", "r²SCAN can choose the wrong magnetic order, or give one to a crystal that really has none."], "caution": "The crystal's structure or ground state is in some doubt; see the notes after the results.", "structure": {"cell": {"a": 5.855, "b": 9.729, "c": 5.982, "beta": 90.3}, "sites": [["Li", "8j", 0.1369, 0.3295, 0.872], ["Ca", "2a", 0, 0, 0], ["Ca", "4h", 0, 0.1782, 0.5], ["Mn", "4i", 0.3835, 0, 0.6626], ["N", "4i", 0.2884, 0, 0.3567], ["N", "8j", 0.2155, 0.3473, 0.2082]], "relaxed_in": "r²SCAN", "starting_structure": "a calculated one from the Open Quantum Materials Database"}, "values": {"is_altermagnet": false, "largest_spin_moment_within_a_sphere_μB": 1.5}, "ground_state": {"method": "r²SCAN", "program": "dft", "energy_above_hull_meV_per_atom": 35, "magnetic_order": "antiferromagnetic"}, "notes_on_the_results": {"notes": ["In the calculated order, spins are parallel out to 2.38 Å, and opposed in all of the Mn–Mn pairs at 4.25 Å and in all at 4.88 Å. The real crystal's pattern can be another.", "It isn't an altermagnet, since a translation takes one spin's atoms to the other's, which makes the two spins' bands the same at every k-point. None of the orders that were searched is one.", "The remaining notes are on the crystal's structure and ground state.", "Without a U, the gap in r²SCAN of a compound with moments on an open d shell can be several times too narrow."]}}